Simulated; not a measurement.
{"formula": "Cs2Mo3O9(TeO3)", "space_group": "P6_3", "property": "large polarons", "method": {"name": "r²SCAN, by Fröhlich's model and Feynman's solution of it, from the band masses, the Born charges and the vibrations at Γ", "program": "dft", "known_error": "In our tests on six simple semiconductors and halides, the electrons' coupling lay within 20% of the value that follows from measurements in five (listed by Devreese, arXiv:cond-mat/0004497) and was half of it in CuCl (whose measured phonon we took from memory), and holes, edges of d or f bands and compounds of Pb, Bi or Po weren't tested."}, "notes": ["Spin–orbit coupling is left out. Where an edge is made of the levels of Te, other than s levels, it can change that carrier's mass severalfold, and the other values change with the mass.", "Masses are in electron masses, at the polar phonons' energy from each band edge, and α is the Fröhlich coupling. The model leaves out short-range forces, which can trap a carrier whatever its α.", "Here k is in the reciprocal vectors of the cell that is given.", "The remaining notes are on the crystal's structure and ground state.", "In a wide-gap oxide of Ti, V, Nb, Ta, Mo or W, the gap in r²SCAN is typically 0 to 15% below the measured edge of absorption, by our tests."], "structure": {"cell": {"a": 7.426, "c": 12.295}, "sites": [["Cs", "2b", "1/3", "2/3", 0], ["Cs", "2b", "1/3", "2/3", 0.3637], ["Mo", "6c", 0.1349, 0.3388, 0.6636], ["Te", "2a", 0, 0, 0.4276], ["O", "6c", 0.0894, 0.5452, 0.6251], ["O", "6c", 0.1159, 0.8579, 0.4999], ["O", "6c", 0.1236, 0.8737, 0.1749], ["O", "6c", 0.1853, 0.796, 0.7991]], "relaxed_in": "r²SCAN", "starting_structure": "a measured one from the Crystallography Open Database"}, "values": {"electron_frohlich_coupling": 5.01, "electron_polaron_binding_meV": 274, "electron_polaron_mass_m_e": null, "hole_frohlich_coupling": null, "hole_polaron_binding_meV": null, "hole_polaron_mass_m_e": null, "mean_longitudinal_polar_phonon_meV": 53}, "ground_state": {"method": "r²SCAN", "program": "dft", "energy_above_hull_meV_per_atom": 0, "magnetic_order": "none"}, "notes_on_the_results": {"notes": ["ε∞ is 4.12 and ε₀ is 13.2, and 1/ε∞ − 1/ε₀, as a mean over directions, is 0.166. The longitudinal polar modes that screen most lie between 10 and 114 meV. One mean stands for them only roughly.", "Electrons, at a point near k = (0, 0, 0.25): the conductivity mass is 2.4, and α uses ⟨√m⟩² = 2.8, over 4 bands. Summed over the polar modes, α is 5.01, and with a mean phonon of 51 meV the length √(ħ/2mω) is 5.2 Å. The polaron is bound by 274 meV, and its mass is 26. With the band's anisotropy, the coupling is taken to add to the polaron's mass as α = 6.62 would in a round band. The bands' mixing, which is left out, would make the polaron heavier. By direction and band, the masses run from about 1.0 to 16 or more, so one mass stands for them only roughly. The polaron's mass counts as no value, since at so strong a coupling it rises steeply with any error in α, and the carrier may trap itself. Another valley at a point near k = (0.3, 0.35, 0.02), 0.08 eV further from the gap, is left out.", "Holes, at K: the conductivity mass is 5.2, and α uses ⟨√m⟩² = 7.0. Summed over the polar modes, α is 7.60, and with a mean phonon of 54 meV the length √(ħ/2mω) is 3.2 Å. The polaron is bound by 489 meV, and its mass is 330. With the band's anisotropy, the coupling is taken to add to the polaron's mass as α = 9.04 would in a round band. By direction and band, the masses run from about 3.1 to 13 or more, so one mass stands for them only roughly. The polaron's binding and mass are unsure, since so strongly coupled a carrier may well trap itself and hop, which a large polaron's model doesn't describe. None of these numbers for the holes counts as a value, since in r²SCAN another valley at a point near k = (0.01, 0, 0), or a flat stretch of the band, lies within 0.05 eV of their edge, and the model leaves that out."]}, "run_times": {"this_property": ["r²SCAN DFPT Γ-point phonons, permittivity and Born charges with their ground state (36 atoms, 18 k-points, further k-points of its own for the field's response): 1.8 min on 16 vCPUs (AMD EPYC).", "r²SCAN single point with band energies, 4 runs (36 atoms, 18 k-points): from 7 s (bands at 8 k-points) to 79 s (bands at 71 k-points) on 16 vCPUs, summing to 2.4 min.", "r²SCAN single point with band energies, 3 runs (36 atoms, 18 k-points): from 23 s (bands at 1 k-point) to 29 s (bands at 3 k-points) on 4 vCPUs (Intel Xeon), summing to 79 s.", "Together these used 71 vCPU-minutes."]}}